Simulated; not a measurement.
{"formula": "Sr2Ir3AgGa4", "space_group": "P-4m2", "property": "optical response and colour of a metal", "method": {"name": "r²SCAN", "program": "dft", "known_error": "In our tests on 21 metals, its reflectance near 633 nm missed the measured one by 4 percentage points in the median, but by 19 to 28 in copper, TiN and AuAl₂, and in an earlier test by 38 in VN."}, "notes": ["The spectrum is that of independent particles, without local fields or spin–orbit coupling. The free electrons' damping isn't calculated, but taken as 0.1 eV. The transitions between bands are smeared by 0.1 eV, and their lifetimes, which would smooth peaks and dips, are left out.", "A reflectance is a flat surface's at normal incidence, and the colour is that of its mirror reflection in daylight. They and ε are means over polarisations. The film is free-standing and has that mean ε, and the sunlight is AM1.5G. The sphere is far smaller than the wavelength, and a value for a range is a mean over photon energy.", "The lowest plasmon is taken as the first energy at which ε₁ rises through zero with an ε₂ under 2, or under 5 if that zero is sharp. The strongest peak of energy loss can lie far higher. Over 8 eV ε₁ often grazes zero, so the plasmon can be many eV wide, and another zero could have counted. Its energy hasn't been tested against measurement."], "structure": {"cell": {"a": 4.36, "c": 10.276}, "sites": [["Sr", "2g", 0, 0.5, 0.2523], ["Ir", "1a", 0, 0, 0], ["Ir", "2g", 0, 0.5, 0.626], ["Ag", "1b", 0.5, 0.5, 0], ["Ga", "1c", 0.5, 0.5, 0.5], ["Ga", "1d", 0, 0, 0.5], ["Ga", "2g", 0, 0.5, 0.869]], "relaxed_in": "r²SCAN", "starting_structure": "a calculated one from the Alexandria database"}, "values": {"unscreened_plasma_energy_of_free_electrons_eV": 3.85, "least_unscreened_plasma_energy_over_polarisations_eV": 3.01, "polarisation_of_plasmon_and_onset": "across c", "lowest_plasmon_eV": 12.91, "interband_onset_eV": null, "reflectance_percent": {"450 nm": 57, "550 nm": 57, "633 nm": 59, "650 nm": 60}, "permittivity_at_633_nm": {"ε1": -6.1, "ε2": 18}, "interband_ε2": {"0.5 eV": 78, "0.75 eV": 55, "1 eV": 45, "1.25 eV": 27, "1.5 eV": 24, "2 eV": 17, "3 eV": 9.0, "5 eV": 4.2}, "plasmonic_quality_−ε1/ε2_at_633_nm": 0.35, "colour_CIELAB": {"L*": 80, "a*": 2, "b*": 1, "C*": 2}, "sunlight_absorbed_by_an_opaque_piece_percent": 36, "daylight_through_a_10_nm_film_percent": 28, "width_of_hyperbolic_range_eV": 0.0, "absorption_of_a_small_sphere_in_water_um2_per_um3": {"400 to 700 nm": 20, "700 to 1350 nm": 5.1}, "mean_interband_ε2_from_800_to_2500_nm": 43}, "ground_state": {"method": "r²SCAN", "program": "dft", "energy_above_hull_meV_per_atom": 58, "magnetic_order": "none"}, "notes_on_the_results": {"notes": ["The free electrons' plasma energy is 3.85 eV (4.2 across c and 3.0 along c). The plasmon is given for light polarised across c, where the crystal conducts best. That polarisation's ε₁ first rises through zero at 5.04 eV, but with an ε₂ of 4.1 that is too damped to count as a plasmon. With such a loss a zero counts only if its width is under a fifth of its energy, and this one's width is 2.08 eV. The lowest zero that is sharp, or has little loss, is the plasmon at 12.91 eV.", "For light polarised across c, the ε₂ of the transitions between bands is already over 1 at 0.3 eV, the lowest energy that is looked at, so no onset is given. A clear window, in which it stays under 1 just above the plasmon, is looked for only where the plasmon lies under 5 eV.", "At 633 nm, depending on the polarisation, it reflects 59% across c and 61% along c, a contrast of 2 points.", "Between 0.5 and 5 eV, a small sphere of it in water absorbs with its most prominent peak at 4.95 eV, where its cross-section for each volume is 84 μm² per μm³ and ε is −1.2 + 4.8i for the polarisation that absorbs most. The sphere's plasmon needs ε₁ near −3.5 and a small ε₂.", "From 5.05 eV to 5.81 eV, ε₁ is negative for one polarisation and positive for another, and that is the widest of several such stretches. But to count as hyperbolic it has to be larger in size than ε₂ in both, and no such range is 0.05 eV wide. Within that stretch it comes nearest at 5.56 eV, where ε is 0.32 + 3.8i across c and −0.32 + 3.8i along c."]}, "run_times": {"this_property": ["r²SCAN single point with independent-particle optics (10 atoms, 294 k-points, 147-point k-mesh for the optics, 158 bands, k·p interpolation between the k-points): 91 s on 4 vCPUs (AMD EPYC)."]}}